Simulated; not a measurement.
{"material": "amorphous Al₀.₇Ti₀.₃O₁.₆₅ on AlGaAs₂", "family": "amorphous insulators on silicon, germanium and other cubic channels", "design": {"channel": "AlGaAs2", "host": "Al", "guest": "Ti", "share": 0.3, "nitrogen": 0}, "what": "one periodic stack of amorphous Al₀.₇Ti₀.₃O₁.₆₅ and AlGaAs₂(001), with two interfaces", "formula": "Al64Ga24Ti17As40O106", "method": "A stack is periodic, with two abrupt interfaces on AlGaAs₂(001), and has no native oxide, interlayer, hydrogen or fixed charge. Both of the channel's faces end in Al and Ga. The insulator has just enough extra anions to take the electrons of the faces' cut bonds. The channel is an unstrained, ordered cell of eight atoms, and not a random alloy. The insulator was melted and quenched between the faces by the learned potential PET-MAD, with every mass set to 25 u, under restraints that keep the channel whole, its back bonds free of anions, the anions apart and the film unpolarised. Then r²SCAN relaxed it for up to about eight steps at one k-point, with the channel's inner planes held, and lined up the two sides by the potentials at their atoms. The insulator's edges are medians over 6 cells of the glass alone, which PET-MAD quenched and r²SCAN relaxed. They are from PBE0 with 1/ε∞ of exact exchange, in one snapshot of PET-MAD's zero-point and 300 K vibrations. The channel's edges are HSE06's at r²SCAN's lattice, with the valence edge raised as spin–orbit coupling raises r²SCAN's. The code is our DFT code, but for the channel's lattice and spin–orbit shift and the glass's ε∞, which are VASP's.", "check_against_measurements": {"summary": "This method failed its check, against internal photoemission from one group on 12 channels and photoemission from seven groups on silicon. Between channels, a change in the insulator's conduction edge over the channel's valence edge was 0.68 eV off (root mean square), where 0.5 was allowed and predicting no change gives 0.70. A change of insulator was 0.69 eV off for electrons, against 0.64, and 0.87 for holes, against 0.92. Without silica, both were about twice as far off as predicting no change. Against internal photoemission, the conduction edges of insulators other than silica lay 0.5 eV too low on silicon, on average, and 0.5 eV too high on germanium. Barriers for holes were 0.7 eV too high on average, and Al₂O₃'s and HfO₂'s on silicon 0.9 to 2.3 eV too high. Nine of the alloy channels weren't compared, SiGe among them. The channel's gap, which the barrier for electrons subtracts, is unchecked, as are the density, the permittivity and the bonds.", "properties": {}}, "caveats": ["The potential feels no long-range field, and it sets where the ions near the interface end up, and so the interface's dipole. Melting eight pairs again in r²SCAN moved their mean barriers by up to 0.7 eV, and the standard errors leave that out.", "A stack has a gap if r²SCAN gives it over 0.3 eV at its one k-point. The others are averaged in, and the mean is unsound if they are the majority.", "By our own rule, a cell is partly crystallised if its cations' strongest Bragg peak is over half a perfect crystal's. Glassy ones have 0.15 to 0.4 of it, and some lie between.", "The hybrid's gaps of these glasses can miss those of real films by about 2 eV either way. Silica's is 9.9 eV against a measured 8.9 (Afanas'ev and Stesmans, 2000)."], "this_stack": {"electron_barrier_ev": 0.671, "hole_barrier_ev": 3.654, "r2scan_gap_at_one_k_point_ev": 1.205}, "mean_of_all_stacks": {"electron_barrier_ev": 0.657, "hole_barrier_ev": 3.669, "percent_with_a_gap": 100.0}, "partly_crystallised": false, "strongest_bragg_peak_of_the_cations": 0.167, "mean_atom_of_the_channel_faces": {"bonds_to_insulator_anions": 2.125, "bonds_to_insulator_cations": 0.375, "bonds_along_the_face": 0.0, "share_with_under_four_bonds": 0.0}, "largest_force_left_ev_angstrom": 0.149, "quench_ps": 14.1, "structure_from_learned_potential": {"lattice_angstrom": [[11.347, 0.0, 0.0], [0.0, 11.347, 0.0], [0.0, 0.0, 32.372]], "sites_fractional": [["Al", 0.9742, 0.9923, 0.4412], ["Ga", 0.2746, 0.2535, 0.4368], ["Al", 0.9861, 0.4126, 0.4547], ["Ga", 0.2359, 0.7547, 0.4301], ["Al", 0.4601, 0.949, 0.4462], ["Ga", 0.7417, 0.2627, 0.4271], ["Al", 0.4671, 0.4946, 0.4493], ["Ga", 0.772, 0.7593, 0.4299], ["As", 0.1255, 0.3685, 0.3972], ["As", 0.3829, 0.1081, 0.396], ["As", 0.1102, 0.8858, 0.3934], ["As", 0.3682, 0.6175, 0.3945], ["As", 0.5987, 0.381, 0.3913], ["As", 0.8728, 0.1258, 0.3941], ["As", 0.6147, 0.8724, 0.3974], ["As", 0.8872, 0.6122, 0.3951], ["Al", 0.0021, 0.2508, 0.3508], ["Ga", 0.2488, 0.0026, 0.3504], ["Al", 0.993, 0.745, 0.3504], ["Ga", 0.2442, 0.4944, 0.351], ["Al", 0.495, 0.2423, 0.3497], ["Ga", 0.7428, 0.9967, 0.3516], ["Al", 0.4967, 0.7457, 0.3513], ["Ga", 0.7467, 0.5016, 0.3521], ["As", 0.1246, 0.125, 0.3067], ["As", 0.3754, 0.375, 0.3067], ["As", 0.1246, 0.625, 0.3067], ["As", 0.3754, 0.875, 0.3067], ["As", 0.6246, 0.125, 0.3067], ["As", 0.8754, 0.375, 0.3067], ["As", 0.6246, 0.625, 0.3067], ["As", 0.8754, 0.875, 0.3067], ["Al", 0.0, 0.0, 0.2629], ["Ga", 0.25, 0.25, 0.2629], ["Al", 0.0, 0.5, 0.2629], ["Ga", 0.25, 0.75, 0.2629], ["Al", 0.5, 0.0, 0.2629], ["Ga", 0.75, 0.25, 0.2629], ["Al", 0.5, 0.5, 0.2629], ["Ga", 0.75, 0.75, 0.2629], ["As", 0.1246, 0.375, 0.2191], ["As", 0.3754, 0.125, 0.2191], ["As", 0.1246, 0.875, 0.2191], ["As", 0.3754, 0.625, 0.2191], ["As", 0.6246, 0.375, 0.2191], ["As", 0.8754, 0.125, 0.2191], ["As", 0.6246, 0.875, 0.2191], ["As", 0.8754, 0.625, 0.2191], ["Al", 0.0, 0.25, 0.1753], ["Ga", 0.25, 0.0, 0.1753], ["Al", 0.0, 0.75, 0.1753], ["Ga", 0.25, 0.5, 0.1753], ["Al", 0.5, 0.25, 0.1753], ["Ga", 0.75, 0.0, 0.1753], ["Al", 0.5, 0.75, 0.1753], ["Ga", 0.75, 0.5, 0.1753], ["As", 0.1246, 0.125, 0.1314], ["As", 0.3754, 0.375, 0.1314], ["As", 0.1246, 0.625, 0.1314], ["As", 0.3754, 0.875, 0.1314], ["As", 0.6246, 0.125, 0.1314], ["As", 0.8754, 0.375, 0.1314], ["As", 0.6246, 0.625, 0.1314], ["As", 0.8754, 0.875, 0.1314], ["Al", 0.0027, 0.0016, 0.0887], ["Ga", 0.2474, 0.253, 0.0865], ["Al", 0.9995, 0.4978, 0.0876], ["Ga", 0.2525, 0.7527, 0.0871], ["Al", 0.5054, 0.0005, 0.0854], ["Ga", 0.7509, 0.2489, 0.0873], ["Al", 0.5013, 0.5014, 0.0856], ["Ga", 0.7465, 0.7512, 0.0861], ["As", 0.1171, 0.3732, 0.0413], ["As", 0.3794, 0.1337, 0.0436], ["As", 0.1318, 0.8882, 0.0445], ["As", 0.3788, 0.6318, 0.042], ["As", 0.6409, 0.3837, 0.043], ["As", 0.882, 0.1243, 0.0454], ["As", 0.6391, 0.8825, 0.039], ["As", 0.8793, 0.6277, 0.0438], ["Al", 0.9859, 0.2459, 0.9951], ["Ga", 0.2783, 0.9919, 0.9998], ["Al", 0.0042, 0.7621, 0.0044], ["Ga", 0.2047, 0.5476, 0.0077], ["Al", 0.5124, 0.2588, 0.0024], ["Ga", 0.803, 0.9832, 0.9946], ["Al", 0.496, 0.7724, 0.9969], ["Ga", 0.79, 0.4822, 0.9967], ["O", 0.6335, 0.4512, 0.7686], ["Ti", 0.4509, 0.7738, 0.5937], ["O", 0.7725, 0.8242, 0.5672], ["O", 0.9535, 0.9771, 0.6879], ["Al", 0.4878, 0.5258, 0.8578], ["Al", 0.1462, 0.6451, 0.9264], ["O", 0.8009, 0.0681, 0.9446], ["O", 0.601, 0.8347, 0.6759], ["Al", 0.2521, 0.117, 0.9028], ["O", 0.7871, 0.4543, 0.5384], ["O", 0.527, 0.6512, 0.623], ["O", 0.9122, 0.8517, 0.972], ["O", 0.9169, 0.9415, 0.8901], ["O", 0.5897, 0.1604, 0.974], ["Ti", 0.6834, 0.9684, 0.5803], ["O", 0.93, 0.3641, 0.6128], ["O", 0.4628, 0.8866, 0.8989], ["Ti", 0.9148, 0.3654, 0.6742], ["O", 0.0252, 0.1434, 0.9593], ["O", 0.2272, 0.97, 0.5315], ["O", 0.597, 0.8987, 0.7563], ["O", 0.032, 0.0356, 0.4902], ["Ti", 0.0339, 0.9365, 0.6349], ["Al", 0.5979, 0.7953, 0.9045], ["Al", 0.4415, 0.8845, 0.7567], ["O", 0.907, 0.4196, 0.7778], ["Al", 0.3394, 0.7189, 0.5007], ["O", 0.692, 0.2491, 0.4859], ["Al", 0.5249, 0.3359, 0.7837], ["O", 0.7407, 0.0325, 0.7199], ["O", 0.3979, 0.5746, 0.4951], ["Al", 0.0503, 0.2707, 0.8624], ["O", 0.6034, 0.2061, 0.7654], ["Ti", 0.4109, 0.3142, 0.6852], ["Ti", 0.7804, 0.473, 0.8004], ["O", 0.5567, 0.3954, 0.8415], ["Ti", 0.0688, 0.6165, 0.5211], ["O", 0.1877, 0.7143, 0.4866], ["O", 0.1908, 0.9813, 0.7161], ["O", 0.597, 0.1515, 0.8864], ["O", 0.8556, 0.1971, 0.5523], ["O", 0.382, 0.8421, 0.7082], ["O", 0.6866, 0.427, 0.6137], ["Al", 0.9886, 0.5666, 0.8659], ["O", 0.3805, 0.8676, 0.9837], ["Al", 0.7963, 0.9339, 0.852], ["O", 0.8317, 0.3975, 0.4481], ["O", 0.8644, 0.892, 0.4531], ["O", 0.9945, 0.2301, 0.8094], ["O", 0.3479, 0.1217, 0.5677], ["O", 0.3778, 0.4695, 0.8909], ["O", 0.3979, 0.264, 0.8055], ["O", 0.7212, 0.3096, 0.9132], ["Al", 0.3347, 0.0735, 0.515], ["O", 0.3656, 0.5453, 0.8199], ["O", 0.225, 0.1392, 0.7884], ["Al", 0.8551, 0.1892, 0.8286], ["O", 0.2455, 0.7551, 0.9179], ["O", 0.9505, 0.2559, 0.7147], ["Ti", 0.3305, 0.4369, 0.5182], ["Al", 0.726, 0.1586, 0.5291], ["O", 0.8358, 0.4903, 0.6908], ["O", 0.6021, 0.4991, 0.4758], ["O", 0.4957, 0.249, 0.6325], ["O", 0.0607, 0.449, 0.6843], ["O", 0.9588, 0.1186, 0.6315], ["O", 0.7395, 0.0, 0.5233], ["Al", 0.8391, 0.4779, 0.5883], ["Al", 0.269, 0.0904, 0.739], ["O", 0.1904, 0.5049, 0.5331], ["O", 0.102, 0.6619, 0.9819], ["Al", 0.646, 0.2893, 0.8657], ["O", 0.8942, 0.357, 0.9735], ["O", 0.5854, 0.6332, 0.8761], ["O", 0.6574, 0.9241, 0.8757], ["O", 0.1211, 0.8247, 0.6716], ["Al", 0.7318, 0.6045, 0.8959], ["Al", 0.6397, 0.3093, 0.6445], ["O", 0.9788, 0.4052, 0.8857], ["O", 0.4176, 0.3479, 0.5524], ["O", 0.1088, 0.1364, 0.8834], ["Al", 0.3833, 0.1051, 0.8113], ["O", 0.814, 0.5381, 0.8556], ["Ti", 0.6508, 0.0618, 0.7748], ["Al", 0.2457, 0.2889, 0.7956], ["Al", 0.962, 0.217, 0.5888], ["Ti", 0.4871, 0.7353, 0.6794], ["O", 0.363, 0.3767, 0.4637], ["O", 0.0226, 0.8232, 0.7606], ["O", 0.2837, 0.2534, 0.9256], ["O", 0.8312, 0.818, 0.8204], ["O", 0.4379, 0.3759, 0.9789], ["O", 0.7348, 0.7389, 0.4871], ["O", 0.9446, 0.8171, 0.6226], ["Al", 0.2623, 0.8944, 0.6717], ["O", 0.5696, 0.3858, 0.6848], ["O", 0.7932, 0.6119, 0.7685], ["O", 0.2202, 0.5054, 0.9519], ["Al", 0.901, 0.8052, 0.9187], ["Al", 0.059, 0.8948, 0.7166], ["O", 0.3745, 0.8221, 0.4603], ["O", 0.2199, 0.5973, 0.7401], ["O", 0.6404, 0.6008, 0.6895], ["Al", 0.2557, 0.4846, 0.856], ["Ti", 0.7239, 0.4154, 0.4918], ["O", 0.9883, 0.679, 0.9083], ["O", 0.7703, 0.243, 0.663], ["O", 0.7889, 0.6155, 0.614], ["Al", 0.8569, 0.3846, 0.9206], ["O", 0.5344, 0.044, 0.8175], ["O", 0.7424, 0.0108, 0.6307], ["Ti", 0.3487, 0.6369, 0.7702], ["O", 0.1468, 0.5662, 0.877], ["Al", 0.5544, 0.4954, 0.7233], ["O", 0.372, 0.7801, 0.7887], ["Al", 0.0898, 0.1803, 0.5078], ["Ti", 0.3324, 0.3928, 0.9398], ["Al", 0.6829, 0.1641, 0.9334], ["O", 0.058, 0.9702, 0.578], ["O", 0.4594, 0.0359, 0.4891], ["O", 0.3271, 0.1958, 0.7052], ["O", 0.781, 0.5184, 0.9382], ["O", 0.2152, 0.9967, 0.6318], ["Ti", 0.9153, 0.7316, 0.786], ["O", 0.0261, 0.2945, 0.4837], ["Ti", 0.8184, 0.8502, 0.5096], ["Al", 0.0781, 0.9234, 0.5273], ["O", 0.9599, 0.6033, 0.5662], ["Al", 0.877, 0.7225, 0.5896], ["O", 0.2615, 0.0051, 0.9408], ["O", 0.7822, 0.058, 0.815], ["O", 0.363, 0.7996, 0.6387], ["Al", 0.0025, 0.3086, 0.7619], ["O", 0.5645, 0.733, 0.9526], ["O", 0.9985, 0.5466, 0.4816], ["O", 0.466, 0.6305, 0.7299], ["Al", 0.5222, 0.0146, 0.8716], ["O", 0.3623, 0.0773, 0.8652], ["O", 0.3915, 0.0261, 0.7626], ["O", 0.1859, 0.3512, 0.8411], ["O", 0.901, 0.1913, 0.8801], ["O", 0.5422, 0.9014, 0.5835], ["Al", 0.2006, 0.0579, 0.582], ["O", 0.156, 0.3531, 0.756], ["O", 0.8105, 0.7727, 0.7157], ["O", 0.9827, 0.8004, 0.5215], ["Al", 0.4689, 0.2161, 0.5791], ["Al", 0.7025, 0.8805, 0.7148], ["O", 0.6082, 0.1453, 0.5659], ["O", 0.7598, 0.7516, 0.9072], ["Al", 0.3365, 0.8667, 0.9299], ["O", 0.3582, 0.7457, 0.552], ["O", 0.1041, 0.1856, 0.5632], ["Al", 0.9612, 0.0846, 0.9145], ["O", 0.7526, 0.3025, 0.826], ["Ti", 0.8335, 0.0885, 0.6694], ["O", 0.9982, 0.6308, 0.8167], ["O", 0.2403, 0.1787, 0.4887], ["Al", 0.7826, 0.6227, 0.714], ["Al", 0.6554, 0.5672, 0.6349], ["O", 0.4305, 0.3981, 0.7415], ["Ti", 0.1917, 0.4595, 0.7111], ["O", 0.3035, 0.4227, 0.6715]]}, "structure_after_r2scan": {"lattice_angstrom": [[11.347, 0.0, 0.0], [0.0, 11.347, 0.0], [0.0, 0.0, 32.372]], "sites_fractional": [["Al", 0.98, 0.991, 0.4421], ["Ga", 0.2809, 0.2505, 0.4366], ["Al", 0.9953, 0.4088, 0.4542], ["Ga", 0.2425, 0.7528, 0.4293], ["Al", 0.4654, 0.9499, 0.445], ["Ga", 0.7479, 0.2632, 0.427], ["Al", 0.4828, 0.4889, 0.4474], ["Ga", 0.7729, 0.7595, 0.4302], ["As", 0.1323, 0.365, 0.3973], ["As", 0.3852, 0.1068, 0.3955], ["As", 0.1142, 0.884, 0.3943], ["As", 0.3729, 0.6148, 0.3946], ["As", 0.6049, 0.3794, 0.391], ["As", 0.8767, 0.124, 0.3949], ["As", 0.6193, 0.8736, 0.3971], ["As", 0.8884, 0.6133, 0.3961], ["Al", 0.0038, 0.2509, 0.3508], ["Ga", 0.2497, 0.002, 0.35], ["Al", 0.9933, 0.7454, 0.3507], ["Ga", 0.2461, 0.4951, 0.3505], ["Al", 0.4957, 0.2427, 0.3494], ["Ga", 0.7451, 0.9977, 0.3511], ["Al", 0.4984, 0.747, 0.3511], ["Ga", 0.7503, 0.5043, 0.3517], ["As", 0.1246, 0.125, 0.3067], ["As", 0.3754, 0.375, 0.3067], ["As", 0.1246, 0.625, 0.3067], ["As", 0.3754, 0.875, 0.3067], ["As", 0.6246, 0.125, 0.3067], ["As", 0.8754, 0.375, 0.3067], ["As", 0.6246, 0.625, 0.3067], ["As", 0.8754, 0.875, 0.3067], ["Al", 0.0, 0.0, 0.2629], ["Ga", 0.25, 0.25, 0.2629], ["Al", 0.0, 0.5, 0.2629], ["Ga", 0.25, 0.75, 0.2629], ["Al", 0.5, 0.0, 0.2629], ["Ga", 0.75, 0.25, 0.2629], ["Al", 0.5, 0.5, 0.2629], ["Ga", 0.75, 0.75, 0.2629], ["As", 0.1246, 0.375, 0.2191], ["As", 0.3754, 0.125, 0.2191], ["As", 0.1246, 0.875, 0.2191], ["As", 0.3754, 0.625, 0.2191], ["As", 0.6246, 0.375, 0.2191], ["As", 0.8754, 0.125, 0.2191], ["As", 0.6246, 0.875, 0.2191], ["As", 0.8754, 0.625, 0.2191], ["Al", 0.0, 0.25, 0.1753], ["Ga", 0.25, 0.0, 0.1753], ["Al", 0.0, 0.75, 0.1753], ["Ga", 0.25, 0.5, 0.1753], ["Al", 0.5, 0.25, 0.1753], ["Ga", 0.75, 0.0, 0.1753], ["Al", 0.5, 0.75, 0.1753], ["Ga", 0.75, 0.5, 0.1753], ["As", 0.1246, 0.125, 0.1314], ["As", 0.3754, 0.375, 0.1314], ["As", 0.1246, 0.625, 0.1314], ["As", 0.3754, 0.875, 0.1314], ["As", 0.6246, 0.125, 0.1314], ["As", 0.8754, 0.375, 0.1314], ["As", 0.6246, 0.625, 0.1314], ["As", 0.8754, 0.875, 0.1314], ["Al", 0.0026, 0.0013, 0.0887], ["Ga", 0.2474, 0.2523, 0.0872], ["Al", 0.999, 0.4971, 0.0877], ["Ga", 0.253, 0.7515, 0.0874], ["Al", 0.505, 0.0003, 0.0855], ["Ga", 0.751, 0.2484, 0.088], ["Al", 0.5012, 0.501, 0.086], ["Ga", 0.7463, 0.7511, 0.0868], ["As", 0.1162, 0.3701, 0.0418], ["As", 0.3765, 0.1313, 0.0439], ["As", 0.1306, 0.8853, 0.0448], ["As", 0.3777, 0.6296, 0.042], ["As", 0.6403, 0.3824, 0.0437], ["As", 0.8795, 0.1232, 0.0457], ["As", 0.638, 0.8811, 0.0395], ["As", 0.8761, 0.6258, 0.0442], ["Al", 0.9847, 0.2437, 0.9959], ["Ga", 0.2749, 0.9884, 0.0004], ["Al", 0.0017, 0.7591, 0.0052], ["Ga", 0.2027, 0.5449, 0.0087], ["Al", 0.5121, 0.2549, 0.004], ["Ga", 0.7995, 0.9811, 0.9956], ["Al", 0.4948, 0.7706, 0.9979], ["Ga", 0.7881, 0.4797, 0.9974], ["O", 0.6451, 0.4466, 0.7676], ["Ti", 0.4657, 0.7831, 0.5924], ["O", 0.7777, 0.8282, 0.5682], ["O", 0.9612, 0.9734, 0.6886], ["Al", 0.4818, 0.5234, 0.8599], ["Al", 0.144, 0.6402, 0.9279], ["O", 0.799, 0.0641, 0.9452], ["O", 0.615, 0.8314, 0.6786], ["Al", 0.2481, 0.1117, 0.9041], ["O", 0.8091, 0.4525, 0.5389], ["O", 0.5479, 0.6659, 0.6211], ["O", 0.909, 0.8483, 0.9729], ["O", 0.9135, 0.9371, 0.8906], ["O", 0.5917, 0.1562, 0.9765], ["Ti", 0.6976, 0.9725, 0.5818], ["O", 0.9433, 0.3656, 0.6115], ["O", 0.4607, 0.8846, 0.8999], ["Ti", 0.9259, 0.3606, 0.6736], ["O", 0.022, 0.1402, 0.96], ["O", 0.2292, 0.9689, 0.5327], ["O", 0.6023, 0.9056, 0.757], ["O", 0.036, 0.0343, 0.4915], ["Ti", 0.0418, 0.9368, 0.636], ["Al", 0.5948, 0.7919, 0.9049], ["Al", 0.4492, 0.8704, 0.7575], ["O", 0.913, 0.4142, 0.7789], ["Al", 0.3553, 0.716, 0.4985], ["O", 0.7054, 0.2493, 0.4867], ["Al", 0.5269, 0.3414, 0.7866], ["O", 0.7516, 0.0348, 0.7208], ["O", 0.4112, 0.5707, 0.493], ["Al", 0.0479, 0.2662, 0.8639], ["O", 0.6, 0.208, 0.7656], ["Ti", 0.4199, 0.2836, 0.6792], ["Ti", 0.7857, 0.4697, 0.8008], ["O", 0.5554, 0.3947, 0.8424], ["Ti", 0.0955, 0.6046, 0.5198], ["O", 0.1999, 0.7095, 0.4881], ["O", 0.1941, 0.9793, 0.7158], ["O", 0.5949, 0.1495, 0.8886], ["O", 0.869, 0.1869, 0.5535], ["O", 0.3927, 0.8499, 0.7063], ["O", 0.6736, 0.4296, 0.6157], ["Al", 0.9859, 0.5638, 0.8675], ["O", 0.3796, 0.8663, 0.9849], ["Al", 0.7941, 0.9292, 0.8524], ["O", 0.8407, 0.3974, 0.4473], ["O", 0.8741, 0.8862, 0.4546], ["O", 0.9933, 0.224, 0.8104], ["O", 0.3572, 0.1198, 0.567], ["O", 0.3754, 0.4615, 0.8932], ["O", 0.3991, 0.2592, 0.8045], ["O", 0.7196, 0.3071, 0.9145], ["Al", 0.3384, 0.0692, 0.5145], ["O", 0.3596, 0.5403, 0.8233], ["O", 0.2255, 0.1342, 0.7908], ["Al", 0.8536, 0.1866, 0.83], ["O", 0.2476, 0.7468, 0.9199], ["O", 0.9516, 0.2496, 0.7153], ["Ti", 0.3508, 0.4311, 0.5164], ["Al", 0.7392, 0.1583, 0.5291], ["O", 0.8646, 0.4929, 0.691], ["O", 0.6149, 0.4936, 0.4765], ["O", 0.5061, 0.2365, 0.6309], ["O", 0.0799, 0.4273, 0.6815], ["O", 0.9724, 0.1276, 0.6351], ["O", 0.7446, 0.0008, 0.5226], ["Al", 0.8811, 0.4895, 0.5843], ["Al", 0.2734, 0.0773, 0.7433], ["O", 0.2077, 0.491, 0.5317], ["O", 0.0998, 0.6585, 0.9831], ["Al", 0.6442, 0.2871, 0.8671], ["O", 0.8921, 0.3553, 0.9748], ["O", 0.581, 0.6301, 0.8779], ["O", 0.6542, 0.9195, 0.8752], ["O", 0.1307, 0.8229, 0.671], ["Al", 0.7281, 0.601, 0.8968], ["Al", 0.6456, 0.3114, 0.6464], ["O", 0.976, 0.4017, 0.8866], ["O", 0.4375, 0.3428, 0.5506], ["O", 0.1059, 0.1312, 0.8842], ["Al", 0.3827, 0.1005, 0.8138], ["O", 0.8109, 0.5351, 0.8564], ["Ti", 0.6499, 0.0654, 0.7768], ["Al", 0.2463, 0.2835, 0.7978], ["Al", 0.9735, 0.2162, 0.5898], ["Ti", 0.4934, 0.74, 0.6769], ["O", 0.3767, 0.3712, 0.4625], ["O", 0.0318, 0.8147, 0.7607], ["O", 0.2786, 0.2472, 0.9275], ["O", 0.8294, 0.8191, 0.8183], ["O", 0.4379, 0.3711, 0.9797], ["O", 0.7286, 0.744, 0.4873], ["O", 0.9552, 0.8169, 0.622], ["Al", 0.271, 0.8957, 0.6713], ["O", 0.563, 0.3617, 0.6909], ["O", 0.8006, 0.607, 0.7681], ["O", 0.2162, 0.4997, 0.9532], ["Al", 0.8976, 0.8018, 0.9199], ["Al", 0.0664, 0.8877, 0.7168], ["O", 0.381, 0.8214, 0.4585], ["O", 0.2292, 0.5821, 0.7381], ["O", 0.6619, 0.5841, 0.6872], ["Al", 0.2525, 0.4798, 0.8582], ["Ti", 0.7393, 0.4142, 0.4927], ["O", 0.9859, 0.676, 0.9097], ["O", 0.7781, 0.2475, 0.6631], ["O", 0.8089, 0.6154, 0.6082], ["Al", 0.855, 0.3825, 0.9218], ["O", 0.537, 0.0494, 0.8192], ["O", 0.7586, 0.0156, 0.6316], ["Ti", 0.3659, 0.6001, 0.7665], ["O", 0.143, 0.5613, 0.8787], ["Al", 0.5634, 0.4928, 0.7219], ["O", 0.4065, 0.7435, 0.7834], ["Al", 0.0963, 0.1799, 0.5085], ["Ti", 0.3285, 0.3866, 0.942], ["Al", 0.6818, 0.1618, 0.9351], ["O", 0.0621, 0.9783, 0.5799], ["O", 0.4637, 0.0322, 0.4891], ["O", 0.3492, 0.1782, 0.7108], ["O", 0.7789, 0.5163, 0.9391], ["O", 0.2239, 1.0, 0.6324], ["Ti", 0.9175, 0.7299, 0.786], ["O", 0.0295, 0.2919, 0.4846], ["Ti", 0.8163, 0.8531, 0.5093], ["Al", 0.0777, 0.9252, 0.53], ["O", 0.9895, 0.6003, 0.5664], ["Al", 0.9, 0.7301, 0.5833], ["O", 0.2568, 0.9984, 0.9413], ["O", 0.7808, 0.056, 0.8165], ["O", 0.3706, 0.8021, 0.6364], ["Al", 0.0042, 0.3006, 0.7628], ["O", 0.5636, 0.7326, 0.9535], ["O", 0.0166, 0.5427, 0.4806], ["O", 0.4697, 0.6239, 0.7179], ["Al", 0.5215, 0.0127, 0.8733], ["O", 0.3618, 0.0754, 0.8672], ["O", 0.3802, 0.9996, 0.7708], ["O", 0.1838, 0.3458, 0.8426], ["O", 0.8989, 0.1888, 0.8813], ["O", 0.5521, 0.9158, 0.5871], ["Al", 0.2084, 0.0595, 0.5824], ["O", 0.1589, 0.3422, 0.7566], ["O", 0.8191, 0.7709, 0.7184], ["O", 0.978, 0.8029, 0.5292], ["Al", 0.4825, 0.2098, 0.5764], ["Al", 0.7134, 0.8822, 0.7173], ["O", 0.6228, 0.1457, 0.5656], ["O", 0.7574, 0.7486, 0.9069], ["Al", 0.3351, 0.8618, 0.9312], ["O", 0.3834, 0.7489, 0.5488], ["O", 0.1152, 0.1886, 0.5639], ["Al", 0.9576, 0.0807, 0.9154], ["O", 0.7509, 0.2997, 0.8273], ["Ti", 0.8453, 0.0925, 0.6724], ["O", 0.9936, 0.6284, 0.8183], ["O", 0.2457, 0.1759, 0.4885], ["Al", 0.7957, 0.6194, 0.7137], ["Al", 0.6736, 0.5741, 0.631], ["O", 0.4329, 0.4375, 0.7537], ["Ti", 0.2044, 0.4415, 0.7114], ["O", 0.318, 0.3993, 0.6727]]}, "definitions": "The barrier for holes is the channel's valence edge less the insulator's, and that for electrons is the insulator's conduction edge less the channel's. By our own rule, the glass's valence edge passes over one filled level for every 20 anions, which in oxides usually puts it 0.2 to 0.7 eV under the highest, and with nitrogen can put it further. Its conduction edge passes over up to as many empty levels that are spread over fewer than ten atoms.", "run_times": ["r²SCAN and HSE06 on the channel's crystal in our DFT code (8 atoms): 41 s on 16 vCPUs (AMD EPYC).", "melt, quench and vibrations of the glass with PET-MAD, 6 runs (114 atoms): 2,612 to 3,048 s each on 4 vCPUs (AMD EPYC).", "r²SCAN relaxation of the glass in our DFT code, 6 runs (114 atoms): 104 to 600 s each on 16 vCPUs (AMD EPYC, Intel Xeon).", "levels of the glass in our DFT code, once with HSE06 and twice with dielectric-dependent PBE0, 6 runs (114 atoms): 201 to 953 s each on 16 vCPUs (AMD EPYC).", "melt and quench of the insulator on the channel with PET-MAD, 10 runs (251 atoms): 577 to 1,556 s each on 16 vCPUs (AMD EPYC, Intel Xeon).", "r²SCAN relaxation of the stack in our DFT code, 10 runs (251 atoms): 213 to 813 s each on 16 vCPUs (AMD EPYC, Intel Xeon)."]}